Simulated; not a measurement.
{"formula": "KLiBeH4", "space_group": "P2_1/m", "property": "Bader charges", "method": {"name": "r²SCAN, with Bader's analysis of the density", "program": "our DFT code", "known_error": "In our tests on over 100 crystals, our DFT code's and VASP's mean charges of an element differed by 0.01 e in the median, and by about 0.3 e at most, in perchlorates, where our DFT code's match a calculation with all the electrons."}, "notes": ["A Bader charge is not an oxidation state: in a salt it's usually smaller, and in an alloy it also counts how the atoms share the space.", "Our own script averages the atoms' charges, and gives any maximum of the density on a bond between two like atoms of a non-metal or metalloid to those atoms.", "The remaining notes are on the crystal's structure and ground state.", "The gap in r²SCAN is typically 20 to 30% too narrow, by our tests."], "structure": {"cell": {"a": 4.533, "b": 5.207, "c": 6.83, "beta": 103.61}, "sites": [["K", "2e", 0.241, 0.25, 0.1129], ["Li", "2e", 0.8235, 0.25, 0.5148], ["Be", "2e", 0.3551, 0.25, 0.6865], ["H", "2e", 0.4069, 0.25, 0.4914], ["H", "2e", 0.6291, 0.25, 0.8416], ["H", "4f", 0.1694, 0.0271, 0.7047]], "relaxed_in": "r²SCAN", "starting_structure": "a calculated one from the Alexandria database"}, "values": {"mean_charges_e": {"K": 0.82, "Li": 0.9, "Be": 1.61, "H": -0.83}, "mean_basin_volumes_Å3": {"K": 20.3, "Li": 3.8, "Be": 2.1, "H": 13.0}}, "ground_state": {"method": "r²SCAN", "program": "our DFT code", "energy_above_hull_meV_per_atom": 10, "magnetic_order": "none"}, "run_times": {"this_property": ["Our DFT code, r²SCAN single point with Bader charges (14 atoms, 240 k-points): 13 s on 4 vCPUs (Intel Xeon)."]}}